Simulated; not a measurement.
{"formula": "Gd2CoSiI2", "space_group": "P3m1", "property": "electric field gradients and quadrupole couplings", "method": {"name": "r²SCAN+rVV10", "program": "dft", "known_error": "In our tests on 74 crystals, none a known magnet or with a U, 83 quadrupole couplings lay typically 10% from the measured ones, but small ones can be far off, and in four salts with nearly degenerate d orbitals Fe's Mössbauer splittings were mostly 1.6 to 3 times too large."}, "notes": ["The gradients are for atoms at rest. Vzz is the tensor's principal value of largest size. A coupling is the size of eQVzz/h, for the isotope's tabulated quadrupole moment Q (Stone, IAEA, INDC(NDS)-0833, 2021). A site's number counts its element's sites in the structure's order.", "Spin–orbit coupling is left out, which can move the gradients at and beside Gd and I. In our tests it moved some heavy elements' by next to nothing, and Bi's in Bi₂Se₃ by over half.", "The gradient at Gd1 and Gd2 is less sure than the known error says: in our tests on three metals, Gd's was 0.4 to 1.6 times the measured one.", "The gradients are those of the magnetic state, whose order, uneven filling of the orbitals or slight distortion can give a site a gradient or an asymmetry that the structure's symmetry forbids. Where it makes a site's atoms differ, the largest is given. An NQR line leaves out the hyperfine field of that order, which would split it.", "The remaining notes are on the crystal's structure and ground state.", "Without a U, r²SCAN+rVV10 can turn an insulating oxide or halide with moments into a metal.", "r²SCAN+rVV10 can give a metal moments that are too large, or that the real one lacks, and can choose the wrong order."], "caution": "The crystal's structure or ground state is in some doubt; see the notes after the results.", "values": {"sites": {"Gd1": {"Vzz_1e21_V_per_m2": -5.29, "asymmetry": 0.0, "isotope": "155Gd", "quadrupole_coupling_size_MHz": 162, "highest_NQR_line_MHz": 81.2}, "Gd2": {"Vzz_1e21_V_per_m2": -5.6, "asymmetry": 0.0, "isotope": "155Gd", "quadrupole_coupling_size_MHz": 172, "highest_NQR_line_MHz": 86.0}, "Co": {"Vzz_1e21_V_per_m2": 1.24, "asymmetry": 0.0, "isotope": "59Co", "quadrupole_coupling_size_MHz": 12.6, "highest_NQR_line_MHz": 2.71}, "Si": {"Vzz_1e21_V_per_m2": 1.5, "asymmetry": 0.0}, "I1": {"Vzz_1e21_V_per_m2": 5.18, "asymmetry": 0.0, "Vzz_axis": "along c", "isotope": "127I", "quadrupole_coupling_size_MHz": 86.2, "highest_NQR_line_MHz": 25.9}, "I2": {"Vzz_1e21_V_per_m2": 5.15, "asymmetry": 0.0, "Vzz_axis": "along c", "isotope": "127I", "quadrupole_coupling_size_MHz": 85.6, "highest_NQR_line_MHz": 25.7}}}, "structure": {"cell": {"a": 4.027, "c": 11.578}, "sites": [["Gd", "1a", 0, 0, 0], ["Gd", "1a", 0, 0, 0.3308], ["Co", "1b", "1/3", "2/3", 0.162], ["Si", "1c", "2/3", "1/3", 0.1688], ["I", "1b", "1/3", "2/3", 0.5156], ["I", "1c", "2/3", "1/3", 0.8158]], "relaxed_in": "r²SCAN+rVV10", "starting_structure": "a calculated one from the Open Quantum Materials Database"}, "ground_state": {"method": "r²SCAN+rVV10", "program": "dft", "energy_above_hull_meV_per_atom": 0, "magnetic_order": "ferrimagnetic", "kind_of_order_is_decided_in_this_method": false}, "notes_on_the_results": {"notes": ["By Löwdin's projections, I1's p orbital along the axis of Vzz holds 1.74 electrons, and the two across it 1.76 each on average; I2's p orbital along the axis of Vzz holds 1.74 electrons, and the two across it 1.75 each on average. These counts move charge from anions to cations, so they compare only between sites with like neighbours, and to about 0.03 electron. In our tests an imbalance of under 0.2 electron followed the gradient poorly.", "At Gd1, Gd2, Co and Si, a coarser mesh of k-points may change the gradient by up to a quarter, or by 0.04 × 10²¹ V/m² where it is small.", "The remaining notes are on the crystal's structure and ground state.", "The magnetic order is undecided, since the lowest states are too close to rank with confidence."]}, "run_times": {"this_property": ["r²SCAN+rVV10 single point with electric field gradients, 2 runs (6 atoms, spin-polarised): 1.9 min (1,458 k-points) and 5.1 min (2,800 k-points) on 16 vCPUs (Intel Xeon).", "r²SCAN+rVV10 single point (6 atoms, 576 k-points, spin-polarised): 71 s on 16 vCPUs (Intel Xeon).", "Together these used 2.2 vCPU-hours."]}}